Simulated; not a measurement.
{"formula": "Ni2RhGa", "space_group": "P4/mmm", "property": "relaxed structure and formation energy", "method": {"name": "r²SCAN", "program": "dft", "known_error": "On magnetic metals in our tests, it missed measured formation enthalpies by 0.08 eV per atom and volumes by 2% on average. Its competing phases and elements may have used any of our builds. Put on one zero, their energies agreed within 0.13 meV per atom in nine of ten, but about one magnetic run in fifty ended in another state."}, "notes": ["A learned potential took the relaxation's first steps, and DFT finished it. No distortion of lower symmetry was looked for, except any that an order of spins or orbitals brings, so the crystal may be unstable against one.", "The hull is built from a list of measured and predicted phases of these elements, in the same method. Most of those were relaxed by a learned potential and then loosely by DFT, which in a few left the potential's cell as it was.", "In our tests the cohesive energies of 22 transition metals missed by 0.4 eV per atom on average, and a compound carries its elements' errors in proportion.", "The states at the Fermi level are averaged over about 0.1 eV.", "The formation energy is relative to ferromagnetic fcc Ni, fcc Rh and α-Ga.", "Our list of phases has no other structure of this formula, so none was compared.", "r²SCAN can give a metal moments that are too large, or that the real one lacks, and can choose the wrong order."], "values": {"formation_energy_eV_per_atom": -0.3, "energy_above_hull_meV_per_atom": 69, "cohesive_energy_eV_per_atom": 4.7, "band_gap_eV": 0.0, "states_at_fermi_level_per_eV_per_atom": 0.69, "unenhanced_sommerfeld_coefficient_mJ_per_K2_per_mol_of_atoms": 1.63, "density_g_per_cm3": 9.92, "volume_Å3_per_atom": 12.13, "magnetic_order": "ferromagnetic", "kind_of_order_is_decided_in_this_method": true, "net_moment_μB_per_formula_unit": 1.36, "dimensions_of_bonding": 3, "is_polar": false, "nearest_neighbours_Å": {"Ni–Ni": 2.52, "Rh–Ga": 2.52}, "neighbours": {"Ni": "4 Ni at 2.52 Å, 4 Rh at 2.61 Å and 4 Ga at 2.61 Å [cuboctahedron]", "Rh": "4 Ga at 2.52 Å and 8 Ni at 2.61 Å [cuboctahedron]", "Ga": "4 Rh at 2.52 Å and 8 Ni at 2.61 Å [cuboctahedron]"}, "shortest_distances_of_other_pairs_Å": {"Rh–Rh": 3.57, "Ga–Ga": 3.57}, "lowest_mixture_of_other_formulas": [{"formula": "NiRh6Ga5", "space_group": "Immm", "share_of_atoms": 0.5, "formation_energy_eV_per_atom": -0.647, "structure_is_from": "Alexandria"}, {"formula": "Ni", "share_of_atoms": 0.333}, {"formula": "Ni3Ga", "space_group": "Pm-3m", "share_of_atoms": 0.167, "formation_energy_eV_per_atom": -0.278, "structure_is_from": "the Materials Project"}], "energy_above_that_mixture_meV_per_atom": 69}, "structure": {"cell": {"a": 3.566, "c": 3.817}, "sites": [["Ni", "2e", 0, 0.5, 0.5], ["Rh", "1a", 0, 0, 0], ["Ga", "1c", 0.5, 0.5, 0]], "relaxed_in": "r²SCAN", "before_relaxation": {"source": "a calculated one from the Alexandria database", "space_group": "P4/mmm", "cell": {"a": 3.618, "c": 3.83}, "sites": [["Ni", "2e", 0, 0.5, 0.5], ["Rh", "1a", 0, 0, 0], ["Ga", "1c", 0.5, 0.5, 0]]}}, "run_times": {"relaxation_and_ground_state": ["The learned potential PET-OMat, first guess at the structure, which DFT may not use (4 atoms): 10 s on 4 vCPUs (AMD EPYC).", "r²SCAN single point, 12 runs: from 6 s (4 atoms, 192 k-points, spin-polarised) to 18 s (8 atoms, 448 k-points, spin-polarised, light settings) on 4 vCPUs (AMD EPYC), summing to 2.3 min.", "r²SCAN single point, 3 runs (spin-polarised): from 10 s (8 atoms, 8×8×8 k-mesh, light settings) to 21 s (8 atoms, 2,028 k-points) on 16 vCPUs (AMD EPYC), summing to 48 s.", "r²SCAN relaxation (4 atoms, 768 k-points, spin-polarised, 5 steps): 15 s on 4 vCPUs (AMD EPYC).", "r²SCAN relaxation, 2 runs (spin-polarised): 16 s (4 atoms, 4,056 k-points, 4 steps) and 45 s (8 atoms, 2,028 k-points, 5 steps) on 16 vCPUs (AMD EPYC).", "r²SCAN single point with band energies (4 atoms, 4,056 k-points, bands at 370 k-points, spin-polarised): 13 s on 16 vCPUs (AMD EPYC).", "Together these used 43 vCPU-minutes."]}}